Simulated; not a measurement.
{"formula": "AuSe", "space_group": "C2/m", "property": "a calculation that gave no result", "of": "relaxed structure and ground state", "method": {"name": "HSE06", "program": "VASP 6.6.1", "in_general": "The crystal is relaxed with density functional theory in VASP, a plane-wave PAW code, using HSE06, a hybrid functional with a quarter of exact exchange at short range, with spin. DFT starts from a learned potential's guess (PET-MAD or PET-OMat) where that lies near the starting structure, and from the starting structure too where the guess goes far. A few collinear magnetic orders are tried wherever a moment survives, and the relaxation keeps the starting symmetry unless such an order lowers it. All this is at 0 K, for perfectly ordered crystals, without zero-point energy, spin–orbit coupling, a Hubbard U or long-range dispersion forces. VASP gives the energies, forces and stresses, and our own optimiser moves the atoms and the cell, with the stress corrected for the finite cutoff.", "caveats": ["Another known form has the same space group, so a measurement may be of that."]}, "notes": ["Its times may leave out other runs that it had begun."], "structure": {"relaxed_in": null, "starting_structure": "a measured one from the Crystallography Open Database", "before_relaxation": {"space_group": "C2/m", "cell": {"a": 8.355, "b": 3.663, "c": 6.262, "beta": 106.03}, "sites": [["Au", "2a", 0, 0, 0], ["Au", "2d", 0, 0.5, 0.5], ["Se", "4i", 0.162, 0, 0.732]]}}, "notes_on_the_results": {"notes": ["The structure did not settle into a minimum in HSE06."]}, "run_times": {"this_calculation": ["VASP, r²SCAN single point, 2 runs (4 atoms): 37 s (50 k-points, spin-polarised, light settings) and 61 s (240 k-points) on 4 vCPUs (AMD EPYC).", "The learned potential PET-OMat, finite-difference Hessian to precondition DFT's relaxation, 5 runs (4 atoms): 8 to 11 s each on 4 vCPUs, summing to 46 s.", "VASP, r²SCAN relaxation (4 atoms, 98 k-points, 4 steps): 2.1 min on 4 vCPUs (AMD EPYC).", "VASP, r²SCAN relaxation (4 atoms, 200 k-points, 3 steps): 85 s on 16 vCPUs (Intel Xeon).", "VASP, HSE06 relaxation, 2 runs (4 atoms): 69 min (30 k-points, 24 steps) and 75 min (36 k-points, 12 steps) on 16 vCPUs.", "VASP, HSE06 relaxation, unconverged (4 atoms, 25 k-points, 26 steps): 60 min on 16 vCPUs (Intel Xeon).", "Together these used 55 vCPU-hours."]}}